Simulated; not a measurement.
{"series": "Exchange of hydroxide, oxide or water for H₂O₂, to give Sb(V) with n × peroxide, at a net charge of −1", "what_changes": "the number of ligands, n", "about": "These values are gathered from the members' own records, and the series may have further members that aren't given here. A pair of members is compared in the methods that have both. The methods disagree on it if two put it in opposite orders, each by more than any stated margin, and it's otherwise too close to tell if one is within that margin. Signs are counted likewise. A percentage is null where the mean size is within the margin. Agreement between methods doesn't show that they're right.", "quantities": [{"quantity": "log₁₀ K of exchange, with 12 outer waters", "methods_and_checks": ["Single points in def2-TZVPD and SMD water, with any CCSD(T) in a local approximation (DLPNO) and near its basis limit, on B3LYP-D4's structures and vibrations of the lowest forms that a learned potential proposed, at 25 °C. Any CCSD(T) has ωB97M-V's outer waters. All methods share their arrangements, which scatter by about 6 kJ/mol a solute, so small differences between members may be chance. We found too few measured constants of this sort to check it. As a rough guide, this is the check of our binding constants. Against 553 binding constants that were measured, or follow from measured constants, ωB97M-V's values with 12 outer waters were 2.5 powers of ten off on average (50% of their mean size), with a mean error of +1.8."], "members": [{"member": "n = 1", "note": "[Sb(OH)₆]⁻ + H₂O₂ ⇌ [Sb(HO₂)(OH)₅]⁻ + H₂O.", "ωB97M-V": 1.9, "PBE0-D3(BJ)": 2.4, "r²SCAN-D4": 1.8, "CCSD(T)": 1.9}, {"member": "n = 2", "note": "[Sb(HO₂)(OH)₅]⁻ + H₂O₂ ⇌ [Sb(HO₂)₂(OH)₄]⁻ + H₂O.", "ωB97M-V": 0.0, "PBE0-D3(BJ)": 1.1, "r²SCAN-D4": 1.0, "CCSD(T)": 0.2}, {"member": "n = 3", "note": "[Sb(HO₂)₂(OH)₄]⁻ + H₂O₂ ⇌ [Sb(HO₂)₃(OH)₃]⁻ + H₂O.", "ωB97M-V": -1.2, "PBE0-D3(BJ)": -1.7, "r²SCAN-D4": -1.0, "CCSD(T)": -1.0}], "agreement": {"margin": 0.5, "all methods": {"on_each_member's_sign": {"agree": 2, "disagree": 0, "too_close_to_tell": 1}, "on_each_pair's_order": {"agree": 3, "disagree": 0}}, "PBE0-D3(BJ) against ωB97M-V": {"on_each_member's_sign": {"agree": 2, "disagree": 0, "too_close_to_tell": 1}, "on_each_pair's_order": {"agree": 3, "disagree": 0}, "mean_difference": 0.367, "mean_absolute_difference_as_percent_of_the_mean_size": 67.7, "mean_absolute_difference_in_changes_between_members_as_percent_of_their_mean_size": 51.6}, "r²SCAN-D4 against ωB97M-V": {"on_each_member's_sign": {"agree": 2, "disagree": 0, "too_close_to_tell": 1}, "on_each_pair's_order": {"agree": 3, "disagree": 0}, "mean_difference": 0.367, "mean_absolute_difference_as_percent_of_the_mean_size": 41.9, "mean_absolute_difference_in_changes_between_members_as_percent_of_their_mean_size": 35.5}, "CCSD(T) against ωB97M-V": {"on_each_member's_sign": {"agree": 2, "disagree": 0, "too_close_to_tell": 1}, "on_each_pair's_order": {"agree": 3, "disagree": 0}, "mean_difference": 0.133, "mean_absolute_difference_as_percent_of_the_mean_size": 12.9, "mean_absolute_difference_in_changes_between_members_as_percent_of_their_mean_size": 6.5}}}, {"quantity": "log₁₀ K of exchange, with no outer waters", "methods_and_checks": ["Single points in def2-TZVPD and SMD water, with any CCSD(T) in a local approximation (DLPNO) and near its basis limit, on B3LYP-D4's structures and vibrations of the lowest forms that a learned potential proposed, at 25 °C. Each species' form was chosen by ωB97M-V, allowing for outer waters, and so needn't be its lowest without them, or in another method. We found too few measured constants of this sort to check it. As a rough guide, this is the check of our binding constants. Against 553 binding constants that were measured, or follow from measured constants, ωB97M-V's values with no outer waters were 9.3 powers of ten off on average (185% of their mean size), with a mean error of +9.3."], "members": [{"member": "n = 1", "note": "[Sb(OH)₆]⁻ + H₂O₂ ⇌ [Sb(HO₂)(OH)₅]⁻ + H₂O.", "ωB97M-V": -0.3, "PBE0-D3(BJ)": -0.2, "r²SCAN-D4": 0.5, "LC-ωPBE-D3(BJ)": -0.7, "CCSD(T)": -0.2}, {"member": "n = 2", "note": "[Sb(HO₂)(OH)₅]⁻ + H₂O₂ ⇌ [Sb(HO₂)₂(OH)₄]⁻ + H₂O.", "ωB97M-V": -1.0, "PBE0-D3(BJ)": -0.6, "r²SCAN-D4": 0.3, "LC-ωPBE-D3(BJ)": -1.3, "CCSD(T)": -0.9}, {"member": "n = 3", "note": "[Sb(HO₂)₂(OH)₄]⁻ + H₂O₂ ⇌ [Sb(HO₂)₃(OH)₃]⁻ + H₂O.", "ωB97M-V": -1.9, "PBE0-D3(BJ)": -1.9, "r²SCAN-D4": -1.0, "LC-ωPBE-D3(BJ)": -2.4, "CCSD(T)": -1.8}], "agreement": {"margin": 0.5, "all methods": {"on_each_member's_sign": {"agree": 1, "disagree": 0, "too_close_to_tell": 2}, "on_each_pair's_order": {"agree": 2, "disagree": 0, "too_close_to_tell": 1}}, "PBE0-D3(BJ) against ωB97M-V": {"on_each_member's_sign": {"agree": 2, "disagree": 0, "too_close_to_tell": 1}, "on_each_pair's_order": {"agree": 2, "disagree": 0, "too_close_to_tell": 1}, "mean_difference": 0.167, "mean_absolute_difference_as_percent_of_the_mean_size": 15.6, "mean_absolute_difference_in_changes_between_members_as_percent_of_their_mean_size": 25.0}, "r²SCAN-D4 against ωB97M-V": {"on_each_member's_sign": {"agree": 1, "disagree": 0, "too_close_to_tell": 2}, "on_each_pair's_order": {"agree": 2, "disagree": 0, "too_close_to_tell": 1}, "mean_difference": 1.0, "mean_absolute_difference_as_percent_of_the_mean_size": 93.8, "mean_absolute_difference_in_changes_between_members_as_percent_of_their_mean_size": 31.2}, "LC-ωPBE-D3(BJ) against ωB97M-V": {"on_each_member's_sign": {"agree": 2, "disagree": 0, "too_close_to_tell": 1}, "on_each_pair's_order": {"agree": 3, "disagree": 0}, "mean_difference": -0.4, "mean_absolute_difference_as_percent_of_the_mean_size": 37.5, "mean_absolute_difference_in_changes_between_members_as_percent_of_their_mean_size": 12.5}, "CCSD(T) against ωB97M-V": {"on_each_member's_sign": {"agree": 2, "disagree": 0, "too_close_to_tell": 1}, "on_each_pair's_order": {"agree": 3, "disagree": 0}, "mean_difference": 0.1, "mean_absolute_difference_as_percent_of_the_mean_size": 9.4, "mean_absolute_difference_in_changes_between_members_as_percent_of_their_mean_size": 0.0}}}, {"quantity": "the product's shortest bond from the centre to that ligand, in Å", "methods_and_checks": ["B3LYP-D4 in C-PCM water, with no outer waters. Each species' form was chosen by ωB97M-V, allowing for outer waters, and so needn't be its lowest without them, or in another method."], "members": [{"member": "n = 1", "note": "In [Sb(HO₂)(OH)₅]⁻.", "B3LYP-D4": 2.082}, {"member": "n = 2", "note": "In [Sb(HO₂)₂(OH)₄]⁻.", "B3LYP-D4": 2.086}, {"member": "n = 3", "note": "In [Sb(HO₂)₃(OH)₃]⁻.", "B3LYP-D4": 2.058}]}]}